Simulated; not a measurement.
{"formula": "CsRbHCl", "space_group": "R3m", "property": "band gap", "method": {"name": "HSE06, without phonons or spin–orbit coupling, but for the values that name the coupling", "program": "dft"}, "notes": ["HSE06's band edges were sought on its k-mesh, at points where the ground state's bands lie at or near their edges, and where its own levels pointed to a narrower gap. So a place that symmetry doesn't fix is usually taken from those bands, and is only rough.", "Coordinates of k are in the reciprocal axes of the conventional cell."], "values": {"band_gap_eV": 4.3, "gap_type": "indirect", "valence_top_at": "near k = (0.3, 0.3, 1.4)", "conduction_bottom_at": "zone-boundary point k = (0, 0, 1.5)", "least_direct_gap_eV": 4.56, "least_direct_gap_at": "zone-boundary point k = (0, 0, 1.5)", "band_gap_with_spin_orbit_eV": 4.29}, "structure": {"cell": {"a": 4.533, "c": 22.619}, "sites": [["Cs", "3a", 0, 0, 0], ["Rb", "3a", 0, 0, 0.4842], ["H", "3a", 0, 0, 0.7467], ["Cl", "3a", 0, 0, 0.2364]], "relaxed_in": "r²SCAN+rVV10", "starting_structure": "a calculated one from the Alexandria database"}, "ground_state": {"method": "r²SCAN+rVV10", "program": "dft", "energy_above_hull_meV_per_atom": 35, "band_gap_eV": 3.59, "magnetic_order": "none"}, "notes_on_the_results": {"notes": ["The gap with spin–orbit coupling is HSE06's, less the 0.01 eV that the coupling takes from the gap in r²SCAN on this structure."], "on_the_method": {"known_error": "In our tests on ten ionic halides to which it gave 4 to 6 eV, HSE06 was 1.1 to 2.6 eV narrower than the measured band gap."}}, "run_times": {"this_property": ["HSE06 single point with band energies (4 atoms, 32 k-points, bands at 3 k-points): 10 s on 16 vCPUs (Intel Xeon).", "r²SCAN single point, 2 runs (4 atoms): 5 s (64 k-points) and 6 s (256 k-points) on 4 vCPUs (Intel Xeon).", "r²SCAN single point with band energies, 3 runs (4 atoms, 64 k-points): from 5 s (bands at 7 k-points) to 9 s (bands at 69 k-points) on 4 vCPUs (Intel Xeon), summing to 21 s.", "r²SCAN+SOC single point with band energies (4 atoms, 64 k-points, with a search for the band edges over many further k-points): 5 s on 16 vCPUs (Intel Xeon).", "Together these used 6.1 vCPU-minutes.", "Of these, the runs added for a study of the band edges with spin–orbit coupling (methods run: r²SCAN, r²SCAN+SOC) used 3.5 vCPU-minutes.", "A calculation may also rest on runs that weren't added for it."]}}